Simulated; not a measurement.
{"formula": "ZnInGaO4", "crystal": "ordered InGaZnO4", "space_group": "R3m", "property": "how much a point defect lowers the lattice thermal conductivity", "of": {"defect": "Sb on In's site", "site": "3a (0, 0, 0.2153)", "charge": 2, "unpaired_electrons": 0, "guest's_distance_from_that_site_in_r²SCAN_Å": 0.03, "masses_amu": {"Sb": 121.8, "In": 114.8}, "1e20_per_cm3_as_percent_of_the_atoms": 0.12}, "series": ["Defects on In's site in ordered InGaZnO4, at a charge of +2, as scatterers of heat", "Sb on In's site in ordered InGaZnO4, at each charge, as a scatterer of heat", "Sb on In's site in different crystals, at a charge of +2, as a scatterer of heat"], "method": {"programs": "VASP 6.6.1 for the forces, phono3py 4.13 for three-phonon scattering and the Boltzmann equation, FourPhonon 1.3 for four-phonon scattering, and our own scripts for the sum over the three lowest branches, isotope scattering (by Tamura's formula), relaxations, force constants and T-matrix", "steps": ["The defect's spin and starting structure were taken from a separate search of ours in VASP, among several structures.", "It was relaxed in r²SCAN in supercells of 63 and 175 sites, and from r²SCAN's structure in HSE06 and in PBEsol in 63, each at that method's own lattice constants, in a uniform background charge. Its distances and stretching constants are given for the large supercell in r²SCAN, and for the small one in the other two.", "In each of those, force constants were calculated for the guest and its first neighbours, and for any far-moved or spin-bearing atoms and their neighbours, by moves of ±0.02 Å, with symmetry used for equivalent atoms. In r²SCAN's small supercell that was done for the nearest 14 atoms, out to about the second neighbours, and every method takes the outer ones' part from there. HSE06 and PBEsol take the change from the small supercell to the large one from r²SCAN. Further out, to about 9 Å, the change in the force constants comes from the defect's strain and the pure crystal's third-order constants.", "Each phonon's rate of scattering is the T-matrix's, which holds to all orders for one defect in an endless crystal (after Mingo and others, 2010). It's averaged over the defect's orientations, multiplied by the concentration, and added to the phonon's other rates. A rate that is given for a frequency is a weighted mean over the phonons within about 12% of it, each scaled to it as the fourth power (or within about 20% and as the square, for the pure crystal's). So near a sharp resonance it can be far from the rate at that very frequency. Mass and bonds interfere, so their separate parts don't add up to the whole. A resonance here is a frequency at which one scattering channel's phase shift rises through an odd multiple of π/2, where that channel scatters as strongly as it can. It may be sharp or very broad, and is counted only if the shift goes on by at least 0.1π before it falls back. The shifts are found with the crystal's spectrum smoothed over about 0.2% of its highest frequency, so a resonance that needs a sharper feature of that spectrum, such as a flat band's edge, isn't counted. In 200 tests on coarser grids of frequencies and wavevectors, 96% gave the same result within 3%. In the others the lowest resonance moved by up to 60%, or was found on only one grid.", "The pure crystal was relaxed in each method, at 0 K and with no thermal expansion. HSE06's was relaxed in r²SCAN with the hybrid's change in the forces and stress added, as found in a supercell of 63 atoms.", "Its harmonic force constants come from moving each atom by ±0.02 Å, in r²SCAN in a supercell of 224 atoms. HSE06's and PBEsol's are those, plus the method's own difference from r²SCAN in 63 atoms. Each supercell has one k-point, away from Γ, and a cutoff of 420 eV. The dipoles' long-range part has VASP's Born charges in PBEsol, and the electronic permittivity in r²SCAN from our DFT code. It's multiplied by 1.07 in HSE06 and 0.89 in PBEsol, as fitted to their distant force constants.", "Its third- and fourth-order constants were fitted to the forces in small, randomly shaken supercells, in r²SCAN and in PBEsol. HSE06 has no fit of its own. It takes r²SCAN's, with the third order multiplied by 0.97, the ratio of the two methods' cubic forces in one shaken supercell.", "The conductivity is the lattice's alone, with three-phonon, four-phonon and natural isotope scattering, and is a mean over directions unless one is named. Relaxation times were summed over a mesh of 4,761 wavevectors, except in the three lowest branches, which our own script summed over 6,000 distinct ones that crowd towards Γ. There the three- and four-phonon rates are interpolated, with the three-phonon ones near Γ calculated on meshes two and four times as fine. For longer waves than were calculated, both are taken to fall as the square of the frequency. What the full solution of the Boltzmann equation adds to the relaxation times' result was taken from a mesh of 729 wavevectors, and the tunnelling between branches was added."], "known_error": "This method missed our pass mark against measurements at 300 K. For 11 impurities that give few free carriers, r²SCAN's added thermal resistivity is typically off by a factor of 1.6, either way, where the mark was 1.5. The worst three are off by 2.5 to 3, and the conductivity itself typically by 22%. Of 21 pairs of their samples that differ clearly, 15 are in the right order. A twelfth impurity gave no result. No oxide is in that check. It's much worse for dopants that give free carriers. For five in Si, 3C-SiC and GaN, the measured added resistivity is typically four times r²SCAN's, and can be far more, probably because the carriers' own scattering is left out. So these values aren't those of a crystal with that many free carriers. The change in the force constants is cut off beyond the nearest atoms, in every method alike. Against r²SCAN's own forces for a frozen sound wave, on ten dopants, that put the bonds' part of the scattering off by about 10% in the middle of the acoustic band, and by a typical factor of 1.5 (2.7 at worst) at the lowest frequencies tested, either way. Against published calculations of 12 defects, r²SCAN's added resistivity is within 40% for nine. For three shallow dopants it's about two to four times smaller than theirs, which we haven't explained."}, "results": {"r²SCAN": {"mean_conductivity_at_300_K_without_free_carriers_W_per_m_K": {"pure": 24.6, "1e17 per cm³": 24.6, "1e18 per cm³": 24.6, "1e19 per cm³": 24.3, "1e20 per cm³": 22.4, "1e21 per cm³": 15.5}, "defects_per_cm3_that_lower_it_by": {"a tenth": 1.1e+20, "half": "over 1e21"}, "with_1e20_defects_per_cm3": {"fall_at_300_K_percent": 9.2, "added_thermal_resistivity_at_300_K_m_K_per_kW": 4.1, "conductivity_at_300_K_with_part_of_the_scattering_W_per_m_K": {"the change of mass alone": 24.6, "the change of the bonds alone": 22.3}, "other_conductivities_W_per_m_K": {"across c, at 300 K": {"pure": 27.8, "with_defects": 25.1}, "along c, at 300 K": {"pure": 18.2, "with_defects": 16.9}, "at 200 K": {"pure": 43.5, "with_defects": 37.4}, "at 400 K": {"pure": 17.2, "with_defects": 16.1}, "at 600 K": {"pure": 10.6, "with_defects": 10.2}, "with boundaries that limit free paths to 20 nm, at 300 K": {"pure": 5.76, "with_defects": 5.29}, "with boundaries that limit free paths to 100 nm, at 300 K": {"pure": 10.4, "with_defects": 9.24}, "with boundaries that limit free paths to 1000 nm, at 300 K": {"pure": 17.0, "with_defects": 15.0}}, "below_which_half_of_the_heat_is_carried_by_relaxation_times_at_300_K": {"frequency_THz": {"pure": 1.7}, "free_path_nm": {"pure": 180}}, "mean_scattering_rates_of_phonons_at_300_K_per_ns": {"0.5 THz": {"by_the_defects": 0.015, "by_their_mass_alone": 5.9e-05, "by_their_bonds_alone": 0.015, "in_the_pure_crystal": 1.8}, "1 THz": {"by_the_defects": 0.2, "by_their_mass_alone": 0.00096, "by_their_bonds_alone": 0.2, "in_the_pure_crystal": 8.0}, "1.5 THz": {"by_the_defects": 0.95, "by_their_mass_alone": 0.0055, "by_their_bonds_alone": 0.94, "in_the_pure_crystal": 21}, "2 THz": {"by_the_defects": 3.0, "by_their_mass_alone": 0.018, "by_their_bonds_alone": 3.0, "in_the_pure_crystal": 37}, "3 THz": {"by_the_defects": 49, "by_their_mass_alone": 1.3, "by_their_bonds_alone": 49, "in_the_pure_crystal": 130}, "4 THz": {"by_the_defects": 67, "by_their_mass_alone": 0.46, "by_their_bonds_alone": 67, "in_the_pure_crystal": 170}}}, "lowest_resonance": {"frequency_THz": 2.5}, "the_guest's_neighbours": [{"to": "6 O", "distance_Å": 2.02, "stretching_constant_eV_per_Å2": 8.8}], "In's_neighbours_in_the_pure_crystal": [{"to": "6 O", "distance_Å": 2.19, "stretching_constant_eV_per_Å2": 4.3}], "principal_stiffnesses_against_moving_that_atom_alone_eV_per_Å2": {"Sb": [25.8, 36.6, 36.6], "In in the pure crystal": [10.3, 19.5, 19.5]}}, "HSE06": {"mean_conductivity_at_300_K_without_free_carriers_W_per_m_K": {"pure": 25.5, "1e17 per cm³": 25.5, "1e18 per cm³": 25.5, "1e19 per cm³": 25.2, "1e20 per cm³": 23.0, "1e21 per cm³": 15.8}, "defects_per_cm3_that_lower_it_by": {"a tenth": 1.1e+20, "half": "over 1e21"}, "with_1e20_defects_per_cm3": {"fall_at_300_K_percent": 9.6, "added_thermal_resistivity_at_300_K_m_K_per_kW": 4.2, "conductivity_at_300_K_with_part_of_the_scattering_W_per_m_K": {"the change of mass alone": 25.5, "the change of the bonds alone": 23.0}, "other_conductivities_W_per_m_K": {"across c, at 300 K": {"pure": 28.7, "with_defects": 25.8}, "along c, at 300 K": {"pure": 19.1, "with_defects": 17.5}, "at 200 K": {"pure": 44.8, "with_defects": 38.2}, "at 400 K": {"pure": 17.8, "with_defects": 16.5}, "at 600 K": {"pure": 11.0, "with_defects": 10.5}, "with boundaries that limit free paths to 20 nm, at 300 K": {"pure": 5.88, "with_defects": 5.37}, "with boundaries that limit free paths to 100 nm, at 300 K": {"pure": 10.7, "with_defects": 9.42}, "with boundaries that limit free paths to 1000 nm, at 300 K": {"pure": 17.4, "with_defects": 15.3}}, "below_which_half_of_the_heat_is_carried_by_relaxation_times_at_300_K": {"frequency_THz": {"pure": 1.7}, "free_path_nm": {"pure": 180}}, "mean_scattering_rates_of_phonons_at_300_K_per_ns": {"0.5 THz": {"by_the_defects": 0.015, "by_their_mass_alone": 5.5e-05, "by_their_bonds_alone": 0.015, "in_the_pure_crystal": 1.7}, "1 THz": {"by_the_defects": 0.22, "by_their_mass_alone": 0.00091, "by_their_bonds_alone": 0.22, "in_the_pure_crystal": 8.2}, "1.5 THz": {"by_the_defects": 1.0, "by_their_mass_alone": 0.0054, "by_their_bonds_alone": 1.0, "in_the_pure_crystal": 20}, "2 THz": {"by_the_defects": 3.3, "by_their_mass_alone": 0.018, "by_their_bonds_alone": 3.3, "in_the_pure_crystal": 35}, "3 THz": {"by_the_defects": 56, "by_their_mass_alone": 1.9, "by_their_bonds_alone": 55, "in_the_pure_crystal": 120}, "4 THz": {"by_the_defects": 72, "by_their_mass_alone": 0.44, "by_their_bonds_alone": 72, "in_the_pure_crystal": 170}}}, "lowest_resonance": {"frequency_THz": 2.6}, "the_guest's_neighbours": [{"to": "5 O", "distance_Å": 2.01, "stretching_constant_eV_per_Å2": 9.2}, {"to": "1 O", "distance_Å": 2.01, "stretching_constant_eV_per_Å2": 8.6}], "In's_neighbours_in_the_pure_crystal": [{"to": "6 O", "distance_Å": 2.19, "stretching_constant_eV_per_Å2": 4.1}], "principal_stiffnesses_against_moving_that_atom_alone_eV_per_Å2": {"Sb": [27.0, 38.1, 38.7], "In in the pure crystal": [10.3, 19.5, 19.5]}}, "PBEsol": {"mean_conductivity_at_300_K_without_free_carriers_W_per_m_K": {"pure": 23.3, "1e17 per cm³": 23.3, "1e18 per cm³": 23.3, "1e19 per cm³": 23.1, "1e20 per cm³": 21.2, "1e21 per cm³": 14.8}, "defects_per_cm3_that_lower_it_by": {"a tenth": 1.2e+20, "half": "over 1e21"}, "with_1e20_defects_per_cm3": {"fall_at_300_K_percent": 8.9, "added_thermal_resistivity_at_300_K_m_K_per_kW": 4.2, "conductivity_at_300_K_with_part_of_the_scattering_W_per_m_K": {"the change of mass alone": 23.3, "the change of the bonds alone": 21.2}, "other_conductivities_W_per_m_K": {"across c, at 300 K": {"pure": 26.2, "with_defects": 23.7}, "along c, at 300 K": {"pure": 17.5, "with_defects": 16.3}, "at 200 K": {"pure": 41.0, "with_defects": 35.4}, "at 400 K": {"pure": 16.3, "with_defects": 15.2}, "at 600 K": {"pure": 10.2, "with_defects": 9.76}, "with boundaries that limit free paths to 20 nm, at 300 K": {"pure": 5.48, "with_defects": 5.04}, "with boundaries that limit free paths to 100 nm, at 300 K": {"pure": 9.81, "with_defects": 8.76}, "with boundaries that limit free paths to 1000 nm, at 300 K": {"pure": 16.0, "with_defects": 14.3}}, "below_which_half_of_the_heat_is_carried_by_relaxation_times_at_300_K": {"frequency_THz": {"pure": 1.6}, "free_path_nm": {"pure": 190}}, "mean_scattering_rates_of_phonons_at_300_K_per_ns": {"0.5 THz": {"by_the_defects": 0.016, "by_their_mass_alone": 6.4e-05, "by_their_bonds_alone": 0.015, "in_the_pure_crystal": 1.9}, "1 THz": {"by_the_defects": 0.22, "by_their_mass_alone": 0.0011, "by_their_bonds_alone": 0.22, "in_the_pure_crystal": 8.4}, "1.5 THz": {"by_the_defects": 1.0, "by_their_mass_alone": 0.0061, "by_their_bonds_alone": 1.0, "in_the_pure_crystal": 22}, "2 THz": {"by_the_defects": 3.8, "by_their_mass_alone": 0.023, "by_their_bonds_alone": 3.8, "in_the_pure_crystal": 40}, "3 THz": {"by_the_defects": 35, "by_their_mass_alone": 0.7, "by_their_bonds_alone": 35, "in_the_pure_crystal": 120}, "4 THz": {"by_the_defects": 65, "by_their_mass_alone": 0.47, "by_their_bonds_alone": 65, "in_the_pure_crystal": 190}}}, "lowest_resonance": {"frequency_THz": 2.4}, "the_guest's_neighbours": [{"to": "5 O", "distance_Å": 2.03, "stretching_constant_eV_per_Å2": 8.2}, {"to": "1 O", "distance_Å": 2.04, "stretching_constant_eV_per_Å2": 7.7}], "In's_neighbours_in_the_pure_crystal": [{"to": "6 O", "distance_Å": 2.19, "stretching_constant_eV_per_Å2": 4.1}], "principal_stiffnesses_against_moving_that_atom_alone_eV_per_Å2": {"Sb": [23.7, 33.8, 34.4], "In in the pure crystal": [9.7, 18.4, 18.4]}}}, "agreement": "At 300 K, 1e20 of these defects per cm³ lower the mean conductivity by 9.2% in r²SCAN, 9.6% in HSE06 and 8.9% in PBEsol. So the methods agree closely on the added resistivity, whose largest value is 1.02 times the smallest. Beside that of the In that it replaces, the guest's mean stiffness is 101% higher in r²SCAN, 110% higher in HSE06 and 98% higher in PBEsol. In every method the change of the bonds alone scatters more than that of mass. The lowest resonance is at 2.5 THz in r²SCAN, 2.6 THz in HSE06 and 2.4 THz in PBEsol.", "structure": {"host": {"cell_in_Å": {"r²SCAN": {"a": 3.317, "c": 25.809}, "HSE06": {"a": 3.313, "c": 25.837}, "PBEsol": {"a": 3.317, "c": 25.791}}, "sites_in_r²SCAN": [["Zn", "3a", 0.0, 0.0, -0.0004], ["In", "3a", 0.0, 0.0, 0.2153], ["Ga", "3a", 0.0, 0.0, 0.4313], ["O", "3a", 0.0, 0.0, 0.0973], ["O", "3a", 0.0, 0.0, 0.3548], ["O", "3a", 0.0, 0.0, 0.507], ["O", "3a", 0.0, 0.0, 0.9232]], "starting_structure": "a calculated one from the Materials Project"}, "the_guest's_place_in_r²SCAN_as_fractions_of_the_cell": [0.0, 0.0, 0.216], "nearby_atoms_in_r²SCAN_in_Å_from_the_guest_with_x_along_a_and_y_in_the_plane_of_a_and_b": [["Sb", 0.0, 0.0, 0.0], ["O", -1.5, 0.87, 1.03], ["O", 0.0, -1.74, 1.03], ["O", -1.5, -0.86, -1.05], ["O", 1.5, 0.87, 1.03], ["O", 0.0, 1.73, -1.05], ["O", 1.5, -0.86, -1.05], ["O", 0.0, 0.0, -3.13], ["In", 1.67, -2.89, -0.03], ["In", 1.67, 2.89, -0.03], ["In", -1.67, 2.89, -0.03], ["In", 3.34, 0.0, -0.03], ["In", -3.34, 0.0, -0.03], ["In", -1.67, -2.89, -0.03]]}, "notes": {"on all the methods": ["These values are for this defect alone, spread at random, with no clusters or precipitates. The higher concentrations may be far more than the crystal can dissolve.", "A charged defect comes with free carriers or with other defects that balance its charge, and their own scattering is left out, as is any heat that carriers conduct. For a shallow dopant, the free carriers can scatter more than the dopant does.", "The charge's pull on the ions is included only within the supercell. In 16 tests in r²SCAN, carrying it on to 11 Å by Coulomb's law typically raised the added resistivity by about 10% (from −4 to +21%), so it's probably a little low here, unless other charges screen that pull. The rates at the lowest frequencies typically rose by half, and at most nearly threefold, while some others fell. In 56 more tests it moved the lowest resonance by over 10% in about a tenth, and at most by a factor of two.", "Spin–orbit coupling is left out.", "In r²SCAN, the added resistivity at 1e20 per cm³ changes by 0.11% without the finest mesh of wavevectors, by relaxation times, and by 7.4% if the second neighbours' own force constants come from the strain alone.", "The real material's atoms are disordered, which scatters phonons strongly. This ordered model conducts much better, so a defect lowers its conductivity by a larger share.", "The pure crystal's own force constants and scattering rates were calculated once beforehand, in 1,491 core-hours, which the runs below leave out.", "VASP prints its BRMIX warning once in a charged cell's first, rough run, since that starts from neutral atoms' density. That one is harmless."]}, "run_times": ["r²SCAN relaxation in VASP (63 atoms): 1,229 s on 16 vCPUs (Intel Xeon).", "r²SCAN force constants in VASP (63 atoms): 2,379 s on 16 vCPUs (AMD EPYC).", "the change in the force constants, and the supercell's stability, 4 runs: 1 to 2 s each on 4 vCPUs (AMD EPYC, Intel Xeon).", "r²SCAN relaxation in VASP, 2 runs (175 atoms): 518 to 2,004 s each on 32 vCPUs (AMD EPYC).", "r²SCAN force constants in VASP, 3 runs (175 atoms): 1,701 to 4,318 s each on 32 vCPUs (AMD EPYC, Intel Xeon).", "the T-matrix, and the Boltzmann equation in phono3py, 3 runs: 203 to 294 s each on 16 vCPUs (AMD EPYC, Intel Xeon).", "the scattering's phase shifts, for any resonances, 3 runs: 65 to 93 s each on 16 vCPUs (AMD EPYC, Intel Xeon).", "HSE06 relaxation in VASP (63 atoms): 1,390 s on 16 vCPUs (AMD EPYC).", "HSE06 force constants in VASP, 5 runs (63 atoms): 1,711 to 2,731 s each on 16 vCPUs (AMD EPYC).", "PBEsol relaxation in VASP (63 atoms): 169 s on 16 vCPUs (Intel Xeon).", "PBEsol force constants in VASP (63 atoms): 1,544 s on 16 vCPUs (AMD EPYC)."]}